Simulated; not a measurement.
{"formula": "CsMgZn3P3", "space_group": "Pmm2", "property": "relaxed structure and formation energy", "method": {"name": "r²SCAN", "program": "dft", "known_error": "On compounds other than oxides and halides in our tests, it missed measured formation enthalpies by 0.06 eV per atom and volumes by 1.6% on average. Its competing phases and elements may have used any of our builds. Put on one zero, their energies agreed within 0.13 meV per atom in nine of ten, but about one magnetic run in fifty ended in another state."}, "notes": ["A learned potential took the relaxation's first steps, and DFT finished it. No distortion of lower symmetry was looked for, except any that an order of spins or orbitals brings, so the crystal may be unstable against one.", "The hull is built from a list of measured and predicted phases of these elements, in the same method. Most of those were relaxed by a learned potential and then loosely by DFT, which in a few left the potential's cell as it was.", "A label such as Zn1 counts that element's sites, in the structure's order.", "Our list of phases has no other structure of this formula, so none was compared."], "values": {"formation_energy_eV_per_atom": -0.522, "energy_above_hull_meV_per_atom": 6, "cohesive_energy_eV_per_atom": 2.64, "band_gap_eV": 0.84, "gap_is_direct": true, "least_direct_gap_eV": 0.84, "density_g_per_cm3": 4.16, "volume_Å3_per_atom": 22.29, "magnetic_order": "none", "dimensions_of_bonding": 3, "is_polar": true, "nearest_neighbours_Å": {"Zn–P": 2.39, "Mg–P": 2.48, "Cs–P": 3.75}, "neighbours": {"Cs": "8 P (4 at 3.75 and 4 at 3.77 Å) [CsP₈ cube]", "Mg": "4 P (2 at 2.48 and 2 at 2.58 Å) and 5 Zn (4 at 2.92 and 1 at 3.14 Å) [MgP₄ tetrahedron, angles 104 to 115°]", "Zn1": "4 P (2 at 2.40 and 2 at 2.67 Å) and 4 Mg at 2.92 Å [ZnP₄ tetrahedron, uneven bonds, angles 103 to 117°]", "Zn2": "4 P (2 at 2.39 and 2 at 2.60 Å) and 4 Zn at 2.92 Å [ZnP₄ tetrahedron, angles 107 to 117°]", "Zn3": "4 P (2 at 2.43 and 2 at 2.56 Å), 4 Zn at 2.92 Å and 1 Mg at 3.14 Å [ZnP₄ tetrahedron, angles 105 to 118°]", "P1": "6 Zn (2 at 2.56, 2 at 2.60 and 2 at 2.67 Å) and 2 Mg at 2.58 Å", "P2": "2 Zn at 2.40 Å, 2 Mg at 2.48 Å and 4 Cs at 3.77 Å", "P3": "4 Zn (2 at 2.39 and 2 at 2.43 Å) and 4 Cs at 3.75 Å"}, "lowest_mixture_of_other_formulas": [{"formula": "CsZn4P3", "space_group": "P4/mmm", "share_of_atoms": 0.5, "formation_energy_eV_per_atom": -0.419, "structure_is_from": "the Materials Project"}, {"formula": "CsMg2Zn2P3", "space_group": "Pmmm", "share_of_atoms": 0.5, "formation_energy_eV_per_atom": -0.637, "structure_is_from": "OQMD"}], "energy_above_that_mixture_meV_per_atom": 6}, "structure": {"cell": {"a": 4.078, "b": 4.179, "c": 10.462}, "sites": [["Cs", "1a", 0, 0, 0], ["Mg", "1c", 0.5, 0, 0.3558], ["Zn", "1b", 0, 0.5, 0.3481], ["Zn", "1b", 0, 0.5, 0.6561], ["Zn", "1c", 0.5, 0, 0.656], ["P", "1a", 0, 0, 0.5075], ["P", "1d", 0.5, 0.5, 0.2278], ["P", "1d", 0.5, 0.5, 0.7748]], "relaxed_in": "r²SCAN", "before_relaxation": {"source": "a calculated one from the Open Quantum Materials Database", "space_group": "Pmm2", "cell": {"a": 4.104, "b": 4.205, "c": 10.48}, "sites": [["Cs", "1a", 0, 0, 0], ["Mg", "1c", 0.5, 0, 0.3515], ["Zn", "1b", 0, 0.5, 0.347], ["Zn", "1b", 0, 0.5, 0.6538], ["Zn", "1c", 0.5, 0, 0.6535], ["P", "1a", 0, 0, 0.5041], ["P", "1d", 0.5, 0.5, 0.2241], ["P", "1d", 0.5, 0.5, 0.7739]]}}, "notes_on_the_results": {"notes": ["Through its 4 P, Mg shares edges with 5 Zn, and corners with 4 Mg (Mg–P–Mg 104 to 115°) and 6 Zn. Through its 4 P, Zn1 shares edges with 4 Mg and 1 Zn, and corners with 10 Zn (Zn–P–Zn 103 to 178°). Through its 4 P, Zn2 shares edges with 5 Zn, and corners with 4 Mg and 6 Zn (Zn–P–Zn 107 to 178°). Through its 4 P, Zn3 shares edges with 1 Mg and 4 Zn, and corners with 2 Mg and 8 Zn (Zn–P–Zn 105 to 118°). That count leaves out Cs.", "The formation energy is relative to bcc Cs, hcp Mg, hcp Zn and black P (measured enthalpies usually start from red P or else from white P, which lies higher).", "The relaxed crystal is itself among the listed phases, one from OQMD.", "No moments survive from a start with parallel spins.", "The band gap is direct, at Γ.", "At its size, the gap in r²SCAN is typically 20 to 40% too narrow, by our tests, and can be under half the real one."]}, "run_times": {"relaxation_and_ground_state": ["The learned potential PET-MAD, first guess at the structure, which DFT may not use (8 atoms): 12 s on 4 vCPUs (AMD EPYC).", "r²SCAN single point, 3 runs (8 atoms): from 23 s (240 k-points) to 27 s (256 k-points) on 4 vCPUs (Intel Xeon), summing to 74 s.", "r²SCAN relaxation (8 atoms, 100 k-points, 5 steps): 23 s on 4 vCPUs (Intel Xeon).", "r²SCAN single point with band energies (8 atoms, 128 k-points, bands at 152 k-points): 15 s on 16 vCPUs (Intel Xeon).", "r²SCAN single point with band energies (8 atoms, 128 k-points, bands at 4 k-points): 18 s on 4 vCPUs (Intel Xeon).", "Together these used 12 vCPU-minutes."]}}